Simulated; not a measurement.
{"material": "amorphous HfAl₂O₅", "defect": "Al in place of Hf", "method": "These results are calculated by density functional theory, in the hybrid HSE06 unless a key names another functional. The film is modelled by 6 periodic cells, with no surface, which were chosen from 8 for a low energy and a wide gap. First the learned potential PET-MAD-S 1.6 quenched them from the melt at about 70 K/ps, with springs to keep hot anions from pairing. r²SCAN then aged each by keeping whichever of over 100 local disturbances lowered it, and r²SCAN+rVV10 relaxed it to zero stress. Plain r²SCAN then relaxed its atoms once more. Each site is a random Hf atom of a cell. The film only relaxes about the defect, and isn't melted or annealed with it, so an impurity that was there during growth may be bonded otherwise. Our plane-wave PAW DFT code relaxed each charge at fixed volume and spin, first in r²SCAN (500 eV) from distorted starts and from the neighbouring charges' structures, and then in HSE06 (450 eV) from the best of those, at the k-point (¼, ¼, ¼), with Γ too for the band edges. Spin–orbit coupling and zero-point motion are left out. Charged cells have Kumagai and Oba's correction, and vertical levels that of Gake et al., both in our own code, with the film's dielectric constants from perturbation theory in r²SCAN, at Γ in one to three of its cells.", "known_error": "In our tests, mostly on vacancies, H and main-group guests in oxides and nitrides, a site's thermodynamic level in HSE06 moved by 0.05 eV in VASP at the same structures (root mean square), by 0.2 in a cell four times as large, and by 0.2 with 60% more starts, which moved a mean of six sites by 0.1. Most hardly moved, and a few by 1 eV or more. Those starts moved HSE06's vertical levels by 0.4 eV, and formation energies in both HSE06 and r²SCAN by 0.2, apart from two sites in Si₃N₄. Where we compared them, HSE06's gaps of such cells lay from about 1.5 eV under measured ones (SiO₂ and AlN) to about 1 over (Nb₂O₅), so whether a level near an edge is in a real film's gap isn't settled.", "check_against_measurements": "In HSE06, eleven vertical levels in amorphous oxides were 0.9 eV from measured absorption, photoemission and detrapping energies (root mean square), which misses our bar of 0.6, though an absorption also has the attraction that these leave out. The error in a change was 1.2 eV, against 2.1 for predicting none. HSE06's thermodynamic levels in two silicate glasses failed against redox potentials in melts: under 80% of pairs were in order, and changes were worse than predicting none. A melt compensates each charge and these cells don't, and the errors follow the defect's charge, by about 1 eV for each unit.", "definitions": "A level is the Fermi level at which two relaxed charges are equal in energy, whatever barrier lies between them. A vertical level keeps the atoms of its first charge, and has no attraction between electron and hole. Each method's edges are its own highest filled and lowest empty levels of the same cell with nothing added. They can be tail states, and they and the film's own traps can lie on the miscoordinated atoms that a fast quench leaves. U is the level at which a charge gains an electron less that at which it loses one. It is given only at sites where every carrier is on or beside the defect, and the spin on the Al changes in both steps with no bond between anions made or broken, so its mean needn't be the difference of the mean levels. A carrier counts as spread if under about half of it lies in a sphere of 15 atoms' volume. So small a cell can't hold a shallow, hydrogen-like state. A state with no unpaired electron is spin-restricted. Each method has its own state of each charge, which is the lowest that it found, except that one with a spread carrier has to be 0.7 eV lower to count, and one with a carrier trapped elsewhere 0.5 eV. Charges that weren't tried can be lower, as the film itself can trap further carriers. A bond is any contact within 0.45 Å of the covalent radii's sum that no third atom bridges at over 80°. Formation energies have the Fermi level at the method's own valence edge, and exchange atoms with fcc Al and hcp Hf. They leave out what the glass itself gained, where undoing the defect shows a gain. If the Al held all the change, its formal valence would be the charge plus 4. An atom's spin or share is that in its Voronoi cell.", "charges_tried": ["0", "−1"], "site": "6 of 6", "place_angstrom": [10.05, 2.88, 3.55], "bonds_of_the_Hf_that_was_there_in_r2scan": "O at 1.99, O at 2.00, O at 2.00, O at 2.04, O at 2.26 Å", "the_host_cells_atoms_by_number_of_bonds_in_r2scan": {"Al": {"4": 12, "5": 16}, "Hf": {"5": 1, "6": 6, "7": 6, "8": 1}, "O": {"2": 1, "3": 59, "4": 10}}, "structure_before_relaxing_made_from_the_r2scan_host": {"lattice_angstrom": [[10.791, 0.1, -0.042], [0.098, 10.955, 0.252], [-0.041, 0.252, 10.757]], "positions_angstrom": {"Al1": [6.26, 1.24, 0.0], "Al2": [2.2, 8.17, 2.0], "Al3": [8.25, 2.68, 8.55], "Al4": [1.73, 4.39, 8.65], "Al5": [5.03, 7.85, 1.93], "Al6": [6.22, 3.87, 6.17], "Al7": [8.32, 8.06, 10.44], "Al8": [5.21, 2.36, 2.54], "Al9": [2.79, 6.66, 9.93], "Al10": [5.79, 10.55, 2.61], "Al11": [7.37, 8.32, 4.0], "Al12": [9.44, 3.88, 0.47], "Al13": [7.8, 1.38, 5.52], "Al14": [8.97, 5.98, 2.09], "Al15": [10.79, 7.15, 8.44], "Al16": [3.87, 10.4, 11.01], "Al17": [1.21, 5.73, 1.28], "Al18": [8.58, 11.52, 2.58], "Al19": [5.78, 8.23, 9.68], "Al20": [8.44, 5.61, 4.8], "Al21": [10.71, 4.69, 6.47], "Al22": [3.26, 4.06, 3.18], "Al23": [4.01, 8.1, 4.74], "Al24": [6.09, 8.08, 6.47], "Al25": [4.8, 5.66, 8.22], "Al26": [1.66, 9.48, 9.8], "Al27": [0.92, 7.46, 5.62], "Al28": [5.47, 5.59, 3.84], "Hf29": [10.23, 8.89, 2.64], "Hf30": [9.37, 9.44, 5.95], "Hf31": [7.17, 10.64, 8.34], "Hf32": [10.33, 0.57, 7.71], "Hf33": [2.32, 0.38, 2.7], "Hf34": [3.43, 1.25, 8.37], "Hf35": [2.83, 5.14, 5.9], "Hf36": [5.97, 4.76, 0.58], "Hf37": [10.67, 1.09, 0.13], "Hf38": [4.91, 0.54, 5.57], "Hf39": [1.71, 1.91, 5.59], "Hf40": [2.41, 3.09, 0.57], "Hf41": [7.77, 5.65, 8.47], "O42": [0.86, 5.72, 5.5], "O43": [2.72, 6.77, 0.94], "O44": [7.21, 1.45, 9.35], "O45": [5.57, 7.2, 4.8], "O46": [9.09, 5.53, 6.43], "O47": [10.81, 8.14, 6.98], "O48": [5.6, 0.9, 3.52], "O49": [2.68, 7.49, 5.71], "O50": [5.9, 4.79, 9.34], "O51": [7.29, 10.73, 6.12], "O52": [8.58, 4.13, 9.64], "O53": [1.34, 9.62, 2.91], "O54": [8.56, 1.6, 7.09], "O55": [5.67, 6.25, 2.12], "O56": [6.11, 2.66, 1.03], "O57": [10.48, 11.08, 5.95], "O58": [9.45, 4.78, 3.56], "O59": [13.15, 9.38, 0.61], "O60": [-0.23, 8.3, 4.61], "O61": [5.24, 0.49, 7.6], "O62": [3.12, 10.33, 9.27], "O63": [6.23, 6.52, 7.42], "O64": [3.43, 2.3, 2.33], "O65": [1.74, 5.21, 10.32], "O66": [4.63, 0.95, 10.21], "O67": [6.18, 8.89, 2.85], "O68": [10.48, 3.11, 5.49], "O69": [4.88, 9.38, 5.66], "O70": [2.99, 0.43, 4.6], "O71": [7.94, 4.74, 1.31], "O72": [0.72, 7.22, 2.28], "O73": [6.04, 8.93, 8.05], "O74": [3.65, 8.19, 3.02], "O75": [0.9, 1.64, 3.52], "O76": [6.84, 4.92, 4.86], "O77": [8.54, 1.55, 3.9], "O78": [2.66, 2.94, 9.29], "O79": [6.27, 2.23, 5.59], "O80": [9.27, 2.2, 1.54], "O81": [0.21, 5.32, 8.19], "O82": [8.55, 9.76, 3.69], "O83": [9.18, 7.19, 9.13], "O84": [7.08, 11.22, 1.61], "O85": [5.12, 3.91, 3.25], "O86": [10.29, 5.37, 1.04], "O87": [3.62, 1.88, 6.47], "O88": [7.38, 3.86, 7.48], "O89": [9.89, 10.69, 1.68], "O90": [5.02, 8.71, 0.38], "O91": [1.57, 3.71, 6.96], "O92": [3.66, 5.63, 4.08], "O93": [1.4, 7.78, 9.37], "O94": [8.26, 6.88, 3.54], "O95": [2.59, 3.49, 4.71], "O96": [9.1, 9.95, 7.92], "O97": [0.3, 10.55, 9.79], "O98": [7.71, 8.2, 5.74], "O99": [4.42, 7.06, 9.39], "O100": [9.05, 7.74, 1.29], "O101": [0.27, 3.23, 10.95], "O102": [1.8, 1.01, 0.75], "O103": [1.81, 4.34, 2.19], "O104": [6.94, 6.92, 10.24], "O105": [2.96, 5.63, 8.12], "O106": [7.37, 9.47, 10.03], "O107": [9.83, 1.94, 9.12], "O108": [1.49, 0.99, 7.46], "O109": [4.17, 10.64, 2.01], "O110": [4.07, 4.28, 0.65], "O111": [4.7, 4.6, 6.67], "Al112": [10.05, 2.88, 3.55]}}, "gap_in_hse06_ev": 5.51, "gap_in_r2scan_ev": 4.44, "levels": [{"charges": "0/−1", "above_valence_edge_in_hse06_ev": 1.14, "below_conduction_edge_in_hse06_ev": 4.37, "above_valence_edge_in_r2scan_ev": 0.39, "notes_on_hse06": ["Here a carrier lies mainly on the film's atoms beyond the defect's first neighbours at charge 0, in a trap that the film has anyway or that the defect made."]}], "states_in_hse06": [{"charge": "0", "unpaired_electrons": 1, "carriers": "some trapped elsewhere in the film", "lowest_of_the_charges_tried_at_fermi_levels": "below 1.14 eV", "formation_energy_in_r2scan_ev": 3.16, "bonds_of_the_added_Al": "O at 1.78, O at 1.79, O at 1.81, O at 1.86 Å", "atoms_with_most_spin": [{"atom": "O110", "spin": 0.82, "from_the_added_atom_angstrom": 6.1, "bonds": "Hf at 2.12, Hf at 2.18 Å"}, {"atom": "O56", "spin": 0.12, "from_the_added_atom_angstrom": 5.1, "bonds": "Al at 1.77, Al at 1.80, Hf at 2.20 Å"}], "other_minima": [{"uncorrected_energy_over_this_in_hse06_ev": 0.79, "unpaired_electrons": 1, "carriers": "on or beside the defect"}, {"uncorrected_energy_over_this_in_hse06_ev": 1.11, "unpaired_electrons": 1}], "unpaired_electrons_tried_in_either_method": [1], "starts": {"HSE06": 3, "r²SCAN": 9}, "largest_force_ev_per_angstrom": 0.028, "relaxed_positions_of_atoms_that_moved_over_0.15_angstrom": {"Al11": [7.33, 8.15, 4.04], "Al18": [8.57, 11.86, 2.4], "Al20": [8.48, 5.37, 4.78], "Hf33": [2.19, 0.45, 2.74], "Hf36": [6.14, 4.91, 0.52], "O54": [8.44, 1.51, 7.08], "O56": [5.93, 2.75, 0.95], "O58": [9.46, 4.45, 3.6], "O68": [10.5, 3.04, 5.67], "O75": [0.74, 1.74, 3.59], "O80": [9.07, 2.2, 1.1], "O82": [8.58, 9.5, 3.82], "O94": [8.31, 6.7, 3.58], "O103": [1.93, 4.41, 2.13], "Al112": [10.05, 2.8, 3.97]}}, {"charge": "−1", "unpaired_electrons": 0, "lowest_of_the_charges_tried_at_fermi_levels": "above 1.14 eV", "formation_energy_in_r2scan_ev": 3.55, "correction_included_in_hse06_ev": 0.42, "bonds_of_the_added_Al": "O at 1.76, O at 1.78, O at 1.81, O at 1.86 Å", "unpaired_electrons_tried_in_either_method": [0], "starts": {"HSE06": 1, "r²SCAN": 7}, "largest_force_ev_per_angstrom": 0.03, "relaxed_positions_of_atoms_that_moved_over_0.15_angstrom": {"Al11": [7.34, 8.14, 4.05], "Al18": [8.59, 11.83, 2.39], "Al20": [8.48, 5.33, 4.77], "Hf33": [2.2, 0.47, 2.72], "O58": [9.44, 4.37, 3.64], "O68": [10.52, 2.99, 5.69], "O75": [0.76, 1.73, 3.6], "O80": [9.08, 2.18, 1.11], "O82": [8.59, 9.48, 3.82], "O94": [8.3, 6.68, 3.59], "Al112": [10.06, 2.76, 3.98]}}]}